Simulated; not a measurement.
{"material": "amorphous La₂Si₂O₇", "defect": "Cl in place of O", "method": "These results are calculated by density functional theory, in the hybrid HSE06 unless a key names another functional. The film is modelled by 6 periodic cells, with no surface, which were chosen from 8 for a low energy, a wide gap and few dangling bonds. First the learned potential PET-MAD-S 1.6 quenched them from the melt at about 70 K/ps, with springs to keep hot anions from pairing. r²SCAN then aged each by keeping whichever of over 100 local disturbances lowered it, and r²SCAN+rVV10 relaxed it to zero stress. Plain r²SCAN then relaxed its atoms once more. Each site is a random O atom of a cell. The film only relaxes about the defect, and isn't melted or annealed with it, so an impurity that was there during growth may be bonded otherwise. Our plane-wave PAW DFT code relaxed each charge at fixed volume and spin, first in r²SCAN (500 eV) from distorted starts and from the neighbouring charges' structures, and then in HSE06 (450 eV) from the best of those, at Γ. Spin–orbit coupling and zero-point motion are left out. Charged cells have Kumagai and Oba's correction, and vertical levels that of Gake et al., both in our own code, with the film's dielectric constants from perturbation theory in r²SCAN, at Γ in one to three of its cells.", "known_error": "In our tests, mostly on vacancies, H and main-group guests in oxides and nitrides, a site's thermodynamic level in HSE06 moved by 0.05 eV in VASP at the same structures (root mean square), by 0.2 in a cell four times as large, and by 0.2 with 60% more starts, which moved a mean of six sites by 0.1. Most hardly moved, and a few by 1 eV or more. Those starts moved HSE06's vertical levels by 0.4 eV, and formation energies in both HSE06 and r²SCAN by 0.2, apart from two sites in Si₃N₄. Where we compared them, HSE06's gaps of such cells lay from about 1.5 eV under measured ones (SiO₂ and AlN) to about 1 over (Nb₂O₅), so whether a level near an edge is in a real film's gap isn't settled.", "check_against_measurements": "In HSE06, eleven vertical levels in amorphous oxides were 0.9 eV from measured absorption, photoemission and detrapping energies (root mean square), which misses our bar of 0.6, though an absorption also has the attraction that these leave out. The error in a change was 1.2 eV, against 2.1 for predicting none. HSE06's thermodynamic levels in two silicate glasses failed against redox potentials in melts: under 80% of pairs were in order, and changes were worse than predicting none. A melt compensates each charge and these cells don't, and the errors follow the defect's charge, by about 1 eV for each unit.", "warnings": [], "definitions": "A level is the Fermi level at which two relaxed charges are equal in energy, whatever barrier lies between them. A vertical level keeps the atoms of its first charge, and has no attraction between electron and hole. Each method's edges are its own highest filled and lowest empty levels of the same cell with nothing added. They can be tail states, and they and the film's own traps can lie on the miscoordinated atoms that a fast quench leaves. U is the level at which a charge gains an electron less that at which it loses one. It is given only at sites where every carrier is on or beside the defect, so its mean needn't be the difference of the mean levels. A carrier counts as spread if under about half of it lies in a sphere of 15 atoms' volume. So small a cell can't hold a shallow, hydrogen-like state. A state with no unpaired electron is spin-restricted. Each method has its own state of each charge, which is the lowest that it found, except that one with a spread carrier has to be 0.7 eV lower to count, and one with a carrier trapped elsewhere 0.5 eV. Charges that weren't tried can be lower, as the film itself can trap further carriers. A bond is any contact within 0.45 Å of the covalent radii's sum that no third atom bridges at over 80°. Formation energies have the Fermi level at the method's own valence edge, and exchange atoms with Cl₂ molecules and O₂ molecules. They leave out what the glass itself gained, where undoing the defect shows a gain.", "charges_tried": ["+1", "0", "−1"], "sites": 6, "levels": [{"charges": "+1/0", "above_valence_edge_in_hse06_ev": {"mean": 4.99, "standard_deviation": 0.27, "sites": 6}, "below_conduction_edge_in_hse06_ev": {"mean": 0.84, "standard_deviation": 0.23, "sites": 6}, "above_valence_edge_by_site_in_hse06_ev": [5.47, 5.05, 4.77, 4.71, 5.02, 4.96], "above_valence_edge_where_all_carriers_are_on_or_beside_the_defect_in_hse06_ev": {"mean": 4.71, "sites": 1}, "above_valence_edge_in_r2scan_ev": {"mean": 4.15, "standard_deviation": 0.29, "sites": 6}, "notes_on_hse06": ["At 5 of the 6 sites a carrier lies mainly on the film's atoms beyond the defect's first neighbours at charge 0, in a trap that the film has anyway or that the defect made.", "At 1 of the 6 sites the spin changes on the atoms beside the Cl, and hardly on the Cl itself."]}, {"charges": "0/−1", "above_valence_edge_in_hse06_ev": {"mean": 4.03, "standard_deviation": 1.02, "sites": 6}, "below_conduction_edge_in_hse06_ev": {"mean": 1.8, "standard_deviation": 0.83, "sites": 6}, "above_valence_edge_by_site_in_hse06_ev": [4.73, 4.57, 5.28, 3.48, 2.5, 3.63], "above_valence_edge_in_r2scan_ev": {"mean": 3.35, "standard_deviation": 1.02, "sites": 6}, "notes_on_hse06": ["At 3 of the 6 sites a carrier lies mainly on the film's atoms beyond the defect's first neighbours at charge 0 and −1, in a trap that the film has anyway or that the defect made.", "At 2 of the 6 sites a carrier lies mainly on the film's atoms beyond the defect's first neighbours at charge 0, in a trap that the film has anyway or that the defect made.", "At 1 of the 6 sites a carrier lies mainly on the film's atoms beyond the defect's first neighbours at charge −1, in a trap that the film has anyway or that the defect made."]}, {"charges": "+1/−1", "above_valence_edge_in_hse06_ev": {"mean": 4.51, "standard_deviation": 0.55, "sites": 6}, "below_conduction_edge_in_hse06_ev": {"mean": 1.32, "standard_deviation": 0.35, "sites": 6}, "above_valence_edge_by_site_in_hse06_ev": [5.1, 4.81, 5.03, 4.1, 3.76, 4.29], "above_valence_edge_where_all_carriers_are_on_or_beside_the_defect_in_hse06_ev": {"mean": 4.92, "standard_deviation": 0.15, "sites": 2}, "above_valence_edge_in_r2scan_ev": {"mean": 3.75, "standard_deviation": 0.52, "sites": 6}, "notes_on_hse06": ["At 4 of the 6 sites a carrier lies mainly on the film's atoms beyond the defect's first neighbours at charge −1, in a trap that the film has anyway or that the defect made."]}], "vertical_levels": [{"from_charge": "0", "to_charge": "+1", "above_valence_edge_in_hse06_ev": {"mean": 1.7, "sites": 1}, "below_conduction_edge_in_hse06_ev": {"mean": 4.02, "sites": 1}, "above_valence_edge_by_site_in_hse06_ev": [null, null, null, 1.7, null, null], "notes_on_hse06": ["At 5 of the 6 sites there is no value, as a carrier lay away from the defect, the orbital nearest the gap wasn't the defect's, the changed state wasn't found on it, or a calculation failed. The mean leaves such sites out."]}, {"from_charge": "0", "to_charge": "−1", "above_valence_edge_in_hse06_ev": {"mean": 5.0, "sites": 1}, "below_conduction_edge_in_hse06_ev": {"mean": 0.71, "sites": 1}, "above_valence_edge_by_site_in_hse06_ev": [null, null, null, 5.0, null, null], "notes_on_hse06": ["At 5 of the 6 sites there is no value, as a carrier lay away from the defect, the orbital nearest the gap wasn't the defect's, the changed state wasn't found on it, or a calculation failed. The mean leaves such sites out."]}, {"from_charge": "−1", "to_charge": "0", "above_valence_edge_in_hse06_ev": {"mean": 2.54, "standard_deviation": 0.13, "sites": 2}, "below_conduction_edge_in_hse06_ev": {"mean": 3.38, "standard_deviation": 0.1, "sites": 2}, "above_valence_edge_by_site_in_hse06_ev": [null, 2.45, 2.63, null, null, null], "notes_on_hse06": ["At 4 of the 6 sites there is no value, as a carrier lay away from the defect, the orbital nearest the gap wasn't the defect's, the changed state wasn't found on it, or a calculation failed. The mean leaves such sites out."]}], "states_in_hse06": [{"charge": "+1", "sites_where_it_is_the_lowest_of_the_charges_tried_somewhere_in_the_gap": 6, "sites_by_unpaired_electrons": {"0": 6}, "bonds_of_the_added_Cl": {"La": {"mean_number": 3.3, "mean_length_angstrom": 3.01}, "Si": {"mean_number": 0.2, "mean_length_angstrom": 2.19}}, "formation_energy_in_hse06_ev": {"mean": -0.94, "standard_deviation": 0.71, "sites": 6}, "formation_energy_in_r2scan_ev": {"mean": -0.28, "standard_deviation": 0.77, "sites": 6}}, {"charge": "0", "sites_by_where_its_carriers_lie": {"some trapped elsewhere in the film": 5, "on or beside the defect": 1}, "sites_where_it_is_the_lowest_of_the_charges_tried_somewhere_in_the_gap": 1, "sites_by_unpaired_electrons": {"1": 6}, "sites_by_element_with_most_spin": {"La": 5, "Si": 1}, "the_guests_spin_and_bonds_are_of": "the 1 of these sites with no carrier elsewhere", "spin_on_the_added_Cl_where_the_state_has_unpaired_electrons": {"mean": 0.07, "sites": 1}, "bonds_of_the_added_Cl": {"La": {"mean_number": 4.0, "mean_length_angstrom": 3.08}}, "formation_energy_in_hse06_ev": {"mean": 4.05, "standard_deviation": 0.55, "sites": 6}, "formation_energy_in_r2scan_ev": {"mean": 3.87, "standard_deviation": 0.57, "sites": 6}}, {"charge": "−1", "sites_by_where_its_carriers_lie": {"some trapped elsewhere in the film": 4, "on or beside the defect": 2}, "sites_where_it_is_the_lowest_of_the_charges_tried_somewhere_in_the_gap": 6, "sites_by_unpaired_electrons": {"0": 6}, "the_guests_spin_and_bonds_are_of": "the 2 of these sites with no carrier elsewhere", "bonds_of_the_added_Cl": {"La": {"mean_number": 3.0, "mean_length_angstrom": 2.89}}, "formation_energy_in_hse06_ev": {"mean": 8.08, "standard_deviation": 1.07, "sites": 6}, "formation_energy_in_r2scan_ev": {"mean": 7.22, "standard_deviation": 1.05, "sites": 6}}], "film": {"cells": 6, "atoms_in_a_cell": {"La": 20, "O": 70, "Si": 20}, "atoms_of_all_its_cells_by_number_of_bonds_in_r2scan": {"La": {"6": 12, "7": 42, "8": 59, "9": 7}, "O": {"2": 26, "3": 247, "4": 147}, "Si": {"4": 120}}, "density_in_r2scan_rvv10_g_per_cm3": 4.7, "static_dielectric_constant_in_r2scan": 13.55, "electronic_dielectric_constant_in_r2scan": 3.26, "gap_in_hse06_ev": 5.83, "gap_in_r2scan_ev": 4.61, "cells_found_to_trap_one_hole_stably_with_nothing_added_in_hse06": "6 of 6", "level_of_that_hole_above_valence_edge_in_hse06_ev": {"mean": 1.02, "standard_deviation": 0.19, "sites": 6}, "cells_found_to_trap_one_electron_stably_with_nothing_added_in_hse06": "6 of 6", "level_of_that_electron_above_valence_edge_in_hse06_ev": {"mean": 5.15, "standard_deviation": 0.28, "sites": 6}}, "run_times": ["a batch of r²SCAN relaxations in our DFT code, 110 runs (110 atoms): 13 to 1,248 s each on 16 vCPUs (AMD EPYC).", "a batch of HSE06 relaxations in our DFT code, 35 runs (2 to 110 atoms): 10 to 972 s each on 16 vCPUs (AMD EPYC).", "a batch of HSE06 single points in our DFT code, 3 runs (110 atoms): 73 to 94 s each on 16 vCPUs (AMD EPYC)."]}